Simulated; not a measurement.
{"material": "Al₀.₈₇₅Ga₀.₁₂₅N/In₀.₀₆₂₅Ga₀.₉₃₇₅N on GaN(0001)", "family": "junctions of wurtzite nitrides and oxides", "design": {"substrate": "GaN", "face": "0001", "first": "Al0.875Ga0.125N", "second": "In0.0625Ga0.9375N"}, "junction": "Al₀.₈₇₅Ga₀.₁₂₅N/In₀.₀₆₂₅Ga₀.₉₃₇₅N on GaN(0001)", "substrate": "GaN", "face": "0001", "method": "VASP. Each layer is strained to the substrate's lattice and relaxed in r²SCAN+rVV10. Its band edges are HSE06's, plus the shift that spin–orbit coupling gives the valence edge in r²SCAN. A superlattice of the two, relaxed in r²SCAN, lines them up. An alloy's conduction edge is the centre of its lowest unfolded valley.", "check_against_measurements": {"summary": "Against ten measured wurtzite junctions, all with GaN or ZnO as one side, changes in the barrier for holes were worse than predicting none. That comes from ScAlN on GaN, which missed a second-hand value (Jin et al., 2020, as quoted by Lonergan et al., 2026) by 0.79 eV. Our DFT code gives the same barrier within 0.01, and the cause is unchecked. Scandium was left out of these rules after that was seen. The other nine missed by 0.07 on average, where their measured barriers average only 0.11 and none is over 0.25, so they miss the bar too. Of four barriers for electrons, two came out at about half the measured value, and one at over twice it. Larger barriers are unchecked, and the gaps weren't scored.", "properties": {"barrier for electrons": {"bar": "missed, with only four measured junctions against the six needed, which were 0.18 eV off on barriers that average 0.33", "least_change_taken_as_resolved": "0.35 eV"}, "barrier for holes": {"bar": "missed, with an error in a change of 0.25 eV, or 0.09 without one junction with scandium, where predicting no change has 0.17 and the bar is half of that", "least_change_taken_as_resolved": "0.35 eV"}}, "failed": {"barrier for holes, counting one junction with scandium, which was then left out of the family": "an error in a change of 0.25 eV, against a bar of 0.09 and 0.17 for predicting no change"}}, "limits": "The atoms are at rest and the interfaces abrupt. Each layer is taken as coherent and uniform, whether or not it could be grown so. This method's gaps are mostly too small, by up to about 0.3 eV in cubic III–V compounds, 0.5 in cubic II–VI ones and 0.9 in ZnO, so it can close a narrow gap that is really open. On this polar face the layers' polarisation gives them fields. The barriers are the steps at the interfaces, without those. An alloy's small cell can split its top valence bands without any strain, which lifts its valence edge. The small cell also mixes the valleys, so the conduction edge can lie 0.3 eV above the cell's lowest level, and is then uncertain by about 0.1. The line-up is the mean over two cuts of the alloy's cell, of which the first is shown.", "definition": "A barrier is the step in energy that a carrier meets in passing from the first layer into the second, as the mean of the superlattice's two interfaces. For electrons it is the second layer's conduction edge less the first's, and for holes the first layer's valence edge less the second's.", "barriers_eV": {"HSE06": {"electrons": -1.29, "holes": -0.546}, "HSE06 with spin–orbit coupling": {"electrons": -1.29, "holes": -0.547}}, "alignment_as_calculated": "of type I, with both carriers in the second layer", "fields_along_0001_in_the_superlattices_layers_MV_per_cm": [5.7, -5.1], "first_layer": {"material": "Al0.875Ga0.125N", "cell": "one special quasirandom structure of 32 atoms", "unstrained_a_by_Vegards_law_A": 3.112, "mean_strain_in_plane_percent": 2.25, "strain_along_growth_axis_percent": -1.19, "mean_tensile_stress_in_plane_GPa": 10.2, "mean_bond_lengths_A": {"Al–N": 1.911, "Ga–N": 1.963}, "band_gap_eV": {"HSE06": 4.8, "HSE06 with spin–orbit coupling": 4.799}, "HSE06_valleys_above_conduction_edge_eV": {"Γ": [0.0], "U": [1.2, 1.2, 1.2], "K": [1.54], "M": [1.73, 1.72, 1.73]}, "r2SCAN_splitting_of_top_two_valence_bands_by_strain_and_the_cells_low_symmetry_eV": 0.385, "structure_before_relaxing": {"cell_A": [[6.364, 0.0, 0.0], [-3.182, 5.511, 0.0], [0.0, 0.0, 9.86]], "symbols": ["Al", "N", "Al", "N", "Al", "N", "Al", "N", "Al", "N", "Al", "N", "Al", "N", "Al", "N", "Al", "N", "Al", "N", "Al", "N", "Ga", "N", "Al", "N", "Al", "N", "Ga", "N", "Al", "N"], "positions_A": [[0.0, 1.837, 1.232], [0.0, 1.837, 3.081], [1.591, 0.919, 3.697], [1.591, 0.919, 0.616], [0.0, 1.837, 6.162], [0.0, 1.837, 8.011], [1.591, 0.919, 8.627], [1.591, 0.919, 5.546], [-1.591, 4.593, 1.232], [-1.591, 4.593, 3.081], [0.0, 3.674, 3.697], [0.0, 3.674, 0.616], [-1.591, 4.593, 6.162], [-1.591, 4.593, 8.011], [0.0, 3.674, 8.627], [0.0, 3.674, 5.546], [3.182, 1.837, 1.232], [3.182, 1.837, 3.081], [4.773, 0.919, 3.697], [4.773, 0.919, 0.616], [3.182, 1.837, 6.162], [3.182, 1.837, 8.011], [4.773, 0.919, 8.627], [4.773, 0.919, 5.546], [1.591, 4.593, 1.232], [1.591, 4.593, 3.081], [3.182, 3.674, 3.697], [3.182, 3.674, 0.616], [1.591, 4.593, 6.162], [1.591, 4.593, 8.011], [3.182, 3.674, 8.627], [3.182, 3.674, 5.546]]}, "structure_after_relaxing": {"cell_A": [[6.364, 0.0, 0.0], [-3.182, 5.511, 0.0], [0.0, 0.0, 9.873]], "symbols": ["Al", "N", "Al", "N", "Al", "N", "Al", "N", "Al", "N", "Al", "N", "Al", "N", "Al", "N", "Al", "N", "Al", "N", "Al", "N", "Ga", "N", "Al", "N", "Al", "N", "Ga", "N", "Al", "N"], "positions_A": [[0.007, 1.839, 1.217], [0.006, 1.837, 3.116], [1.591, 0.917, 3.673], [1.591, 0.919, 0.645], [0.003, 1.838, 6.129], [0.036, 1.859, 8.033], [1.591, 0.919, 8.61], [1.591, 0.915, 5.579], [-1.591, 4.594, 1.206], [-1.591, 4.596, 3.106], [-0.004, 3.674, 3.661], [-0.003, 3.672, 0.653], [-1.591, 4.593, 6.14], [-1.591, 4.593, 8.054], [-0.006, 3.672, 8.621], [-0.039, 3.656, 5.559], [3.175, 1.839, 1.217], [3.176, 1.837, 3.116], [4.773, 0.921, 3.658], [4.773, 0.921, 0.711], [3.179, 1.838, 6.129], [3.146, 1.859, 8.033], [4.773, 0.926, 8.623], [4.773, 0.959, 5.562], [1.591, 4.586, 1.213], [1.591, 4.589, 3.117], [3.186, 3.674, 3.661], [3.185, 3.672, 0.653], [1.591, 4.59, 6.132], [1.591, 4.553, 8.09], [3.188, 3.672, 8.621], [3.221, 3.656, 5.559]]}}, "second_layer": {"material": "In0.0625Ga0.9375N", "cell": "one special quasirandom structure of 32 atoms", "unstrained_a_by_Vegards_law_A": 3.204, "mean_strain_in_plane_percent": -0.69, "strain_along_growth_axis_percent": 0.42, "mean_tensile_stress_in_plane_GPa": -3.1, "mean_bond_lengths_A": {"Ga–N": 1.945, "In–N": 2.089}, "band_gap_eV": {"HSE06": 2.964, "HSE06 with spin–orbit coupling": 2.962}, "HSE06_valleys_above_conduction_edge_eV": {"Γ": [0.0], "U": [2.26, 2.26, 2.26], "K": [3.16], "M": [3.35, 3.35, 3.35]}, "r2SCAN_splitting_of_top_two_valence_bands_by_strain_and_the_cells_low_symmetry_eV": 0.008, "structure_before_relaxing": {"cell_A": [[6.364, 0.0, 0.0], [-3.182, 5.511, 0.0], [0.0, 0.0, 10.471]], "symbols": ["In", "N", "Ga", "N", "Ga", "N", "Ga", "N", "Ga", "N", "Ga", "N", "Ga", "N", "Ga", "N", "Ga", "N", "Ga", "N", "Ga", "N", "Ga", "N", "Ga", "N", "Ga", "N", "Ga", "N", "Ga", "N"], "positions_A": [[0.0, 1.837, 1.309], [0.0, 1.837, 3.272], [1.591, 0.919, 3.927], [1.591, 0.919, 0.654], [0.0, 1.837, 6.544], [0.0, 1.837, 8.508], [1.591, 0.919, 9.162], [1.591, 0.919, 5.89], [-1.591, 4.593, 1.309], [-1.591, 4.593, 3.272], [0.0, 3.674, 3.927], [0.0, 3.674, 0.654], [-1.591, 4.593, 6.544], [-1.591, 4.593, 8.508], [0.0, 3.674, 9.162], [0.0, 3.674, 5.89], [3.182, 1.837, 1.309], [3.182, 1.837, 3.272], [4.773, 0.919, 3.927], [4.773, 0.919, 0.654], [3.182, 1.837, 6.544], [3.182, 1.837, 8.508], [4.773, 0.919, 9.162], [4.773, 0.919, 5.89], [1.591, 4.593, 1.309], [1.591, 4.593, 3.272], [3.182, 3.674, 3.927], [3.182, 3.674, 0.654], [1.591, 4.593, 6.544], [1.591, 4.593, 8.508], [3.182, 3.674, 9.162], [3.182, 3.674, 5.89]]}, "structure_after_relaxing": {"cell_A": [[6.364, 0.0, 0.0], [-3.182, 5.511, 0.0], [0.0, 0.0, 10.472]], "symbols": ["In", "N", "Ga", "N", "Ga", "N", "Ga", "N", "Ga", "N", "Ga", "N", "Ga", "N", "Ga", "N", "Ga", "N", "Ga", "N", "Ga", "N", "Ga", "N", "Ga", "N", "Ga", "N", "Ga", "N", "Ga", "N"], "positions_A": [[0.0, 1.837, 1.336], [-0.0, 1.837, 3.447], [1.608, 0.909, 3.969], [1.684, 0.865, 0.591], [0.0, 1.837, 6.544], [0.0, 1.837, 8.511], [1.604, 0.911, 9.129], [1.599, 0.914, 5.917], [-1.582, 4.598, 1.297], [-1.587, 4.595, 3.269], [-0.0, 3.694, 3.969], [0.0, 3.781, 0.591], [-1.599, 4.588, 6.548], [-1.602, 4.587, 8.492], [-0.0, 3.69, 9.129], [0.0, 3.684, 5.917], [3.182, 1.827, 1.297], [3.182, 1.832, 3.269], [4.756, 0.909, 3.969], [4.68, 0.865, 0.591], [3.182, 1.846, 6.548], [3.182, 1.85, 8.492], [4.76, 0.911, 9.129], [4.765, 0.914, 5.917], [1.582, 4.598, 1.297], [1.587, 4.595, 3.269], [3.182, 3.674, 3.913], [3.182, 3.674, 0.661], [1.599, 4.588, 6.548], [1.602, 4.587, 8.492], [3.182, 3.674, 9.166], [3.182, 3.674, 5.872]]}}, "superlattice_before_relaxing": {"cell_A": [[6.364, 0.0, 0.0], [-3.182, 5.511, 0.0], [0.0, 0.0, 30.518]], "symbols": ["Al", "N", "Al", "N", "Al", "N", "Al", "N", "Al", "N", "Al", "N", "Al", "N", "Al", "N", "Al", "N", "Al", "N", "Al", "N", "Ga", "N", "Al", "N", "Al", "N", "Ga", "N", "Al", "N", "Al", "N", "Al", "N", "Al", "N", "Al", "N", "Al", "N", "Al", "N", "Al", "N", "Al", "N", "In", "N", "Ga", "N", "Ga", "N", "Ga", "N", "Ga", "N", "Ga", "N", "Ga", "N", "Ga", "N", "Ga", "N", "Ga", "N", "Ga", "N", "Ga", "N", "Ga", "N", "Ga", "N", "Ga", "N", "Ga", "N", "In", "N", "Ga", "N", "Ga", "N", "Ga", "N", "Ga", "N", "Ga", "N", "Ga", "N", "Ga", "N"], "positions_A": [[0.007, 1.839, 1.217], [0.006, 1.837, 3.116], [1.591, 0.917, 3.673], [1.591, 0.919, 0.645], [0.003, 1.838, 6.129], [0.036, 1.859, 8.033], [1.591, 0.919, 8.61], [1.591, 0.915, 5.579], [-1.591, 4.594, 1.206], [-1.591, 4.596, 3.106], [-0.004, 3.674, 3.661], [-0.003, 3.672, 0.653], [-1.591, 4.593, 6.14], [-1.591, 4.593, 8.054], [-0.006, 3.672, 8.621], [-0.039, 3.656, 5.559], [3.175, 1.839, 1.217], [3.176, 1.837, 3.116], [4.773, 0.921, 3.658], [4.773, 0.921, 0.711], [3.179, 1.838, 6.129], [3.146, 1.859, 8.033], [4.773, 0.926, 8.623], [4.773, 0.959, 5.562], [1.591, 4.586, 1.213], [1.591, 4.589, 3.117], [3.186, 3.674, 3.661], [3.185, 3.672, 0.653], [1.591, 4.59, 6.132], [1.591, 4.553, 8.09], [3.188, 3.672, 8.621], [3.221, 3.656, 5.559], [0.007, 1.839, 11.09], [0.006, 1.837, 12.989], [1.591, 0.917, 13.546], [1.591, 0.919, 10.518], [-1.591, 4.594, 11.079], [-1.591, 4.596, 12.979], [-0.004, 3.674, 13.534], [-0.003, 3.672, 10.527], [3.175, 1.839, 11.09], [3.176, 1.837, 12.989], [4.773, 0.921, 13.531], [4.773, 0.921, 10.584], [1.591, 4.586, 11.086], [1.591, 4.589, 12.99], [3.186, 3.674, 13.534], [3.185, 3.672, 10.527], [0.0, 1.837, 16.145], [0.0, 1.837, 18.257], [1.608, 0.909, 18.779], [1.684, 0.865, 15.4], [0.0, 1.837, 21.353], [0.0, 1.837, 23.32], [1.604, 0.911, 23.938], [1.599, 0.914, 20.726], [-1.582, 4.598, 16.107], [-1.587, 4.595, 18.078], [-0.0, 3.694, 18.779], [0.0, 3.781, 15.4], [-1.599, 4.588, 21.357], [-1.602, 4.587, 23.302], [-0.0, 3.69, 23.938], [0.0, 3.684, 20.726], [3.182, 1.827, 16.107], [3.182, 1.832, 18.078], [4.756, 0.909, 18.779], [4.68, 0.865, 15.4], [3.182, 1.846, 21.357], [3.182, 1.85, 23.302], [4.76, 0.911, 23.938], [4.765, 0.914, 20.726], [1.582, 4.598, 16.107], [1.587, 4.595, 18.078], [3.182, 3.674, 18.723], [3.182, 3.674, 15.471], [1.599, 4.588, 21.357], [1.602, 4.587, 23.302], [3.182, 3.674, 23.976], [3.182, 3.674, 20.682], [0.0, 1.837, 26.617], [0.0, 1.837, 28.729], [1.608, 0.909, 29.251], [1.684, 0.865, 25.872], [-1.582, 4.598, 26.579], [-1.587, 4.595, 28.551], [-0.0, 3.694, 29.251], [0.0, 3.781, 25.872], [3.182, 1.827, 26.579], [3.182, 1.832, 28.551], [4.756, 0.909, 29.251], [4.68, 0.865, 25.872], [1.582, 4.598, 26.579], [1.587, 4.595, 28.551], [3.182, 3.674, 29.195], [3.182, 3.674, 25.943]]}, "superlattice_after_relaxing": {"cell_A": [[6.364, 0.0, 0.0], [-3.182, 5.511, 0.0], [0.0, 0.0, 30.518]], "symbols": ["Al", "N", "Al", "N", "Al", "N", "Al", "N", "Al", "N", "Al", "N", "Al", "N", "Al", "N", "Al", "N", "Al", "N", "Al", "N", "Ga", "N", "Al", "N", "Al", "N", "Ga", "N", "Al", "N", "Al", "N", "Al", "N", "Al", "N", "Al", "N", "Al", "N", "Al", "N", "Al", "N", "Al", "N", "In", "N", "Ga", "N", "Ga", "N", "Ga", "N", "Ga", "N", "Ga", "N", "Ga", "N", "Ga", "N", "Ga", "N", "Ga", "N", "Ga", "N", "Ga", "N", "Ga", "N", "Ga", "N", "Ga", "N", "Ga", "N", "In", "N", "Ga", "N", "Ga", "N", "Ga", "N", "Ga", "N", "Ga", "N", "Ga", "N", "Ga", "N"], "positions_A": [[0.0, 1.836, 1.202], [0.002, 1.836, 3.096], [1.589, 0.918, 3.672], [1.601, 0.913, 0.669], [0.003, 1.839, 6.135], [0.037, 1.859, 8.027], [1.591, 0.919, 8.619], [1.591, 0.916, 5.567], [-1.593, 4.593, 1.221], [-1.594, 4.594, 3.105], [-0.004, 3.671, 3.664], [0.0, 3.686, 0.673], [-1.59, 4.594, 6.143], [-1.589, 4.594, 8.045], [-0.006, 3.67, 8.629], [-0.038, 3.654, 5.549], [3.181, 1.839, 1.222], [3.18, 1.839, 3.108], [4.774, 0.923, 3.667], [4.762, 0.912, 0.675], [3.179, 1.837, 6.135], [3.146, 1.857, 8.026], [4.775, 0.927, 8.632], [4.774, 0.96, 5.557], [1.593, 4.592, 1.226], [1.594, 4.591, 3.115], [3.186, 3.673, 3.674], [3.181, 3.674, 0.645], [1.589, 4.59, 6.14], [1.59, 4.553, 8.084], [3.189, 3.671, 8.621], [3.22, 3.655, 5.556], [0.007, 1.84, 11.111], [0.004, 1.838, 13.007], [1.607, 0.908, 13.542], [1.59, 0.919, 10.517], [-1.595, 4.59, 11.084], [-1.598, 4.589, 12.971], [0.0, 3.693, 13.539], [-0.002, 3.67, 10.523], [3.176, 1.845, 11.094], [3.178, 1.847, 12.977], [4.758, 0.908, 13.533], [4.775, 0.922, 10.581], [1.596, 4.583, 11.088], [1.599, 4.584, 12.973], [3.182, 3.674, 13.561], [3.186, 3.672, 10.51], [-0.001, 1.837, 16.15], [0.0, 1.837, 18.27], [1.608, 0.909, 18.779], [1.684, 0.864, 15.415], [-0.0, 1.837, 21.349], [-0.0, 1.837, 23.327], [1.605, 0.911, 23.929], [1.599, 0.914, 20.737], [-1.583, 4.597, 16.115], [-1.587, 4.595, 18.095], [0.0, 3.694, 18.779], [-0.0, 3.782, 15.413], [-1.599, 4.588, 21.353], [-1.602, 4.587, 23.307], [-0.0, 3.69, 23.928], [-0.0, 3.684, 20.737], [3.183, 1.827, 16.112], [3.182, 1.833, 18.094], [4.756, 0.909, 18.779], [4.68, 0.864, 15.409], [3.182, 1.846, 21.354], [3.182, 1.85, 23.307], [4.759, 0.911, 23.928], [4.765, 0.914, 20.737], [1.583, 4.598, 16.112], [1.587, 4.595, 18.094], [3.182, 3.674, 18.725], [3.183, 3.674, 15.474], [1.599, 4.588, 21.354], [1.602, 4.587, 23.307], [3.182, 3.674, 23.966], [3.182, 3.674, 20.693], [-0.0, 1.837, 26.599], [-0.001, 1.837, 28.723], [1.609, 0.908, 29.23], [1.684, 0.865, 25.872], [-1.583, 4.598, 26.565], [-1.589, 4.594, 28.545], [-0.0, 3.696, 29.232], [-0.0, 3.783, 25.872], [3.182, 1.828, 26.565], [3.182, 1.834, 28.545], [4.754, 0.908, 29.231], [4.679, 0.865, 25.872], [1.582, 4.598, 26.565], [1.588, 4.595, 28.546], [3.181, 3.674, 29.184], [3.182, 3.674, 25.942]]}, "run_times": ["r²SCAN+rVV10 relaxation of a strained layer in VASP, 2 runs (32 atoms): 709 to 2,400 s each on 16 vCPUs (Intel Xeon).", "r²SCAN and HSE06 levels of a strained layer in VASP, 2 runs (32 atoms): 1,027 to 2,507 s each on 16 vCPUs (AMD EPYC, Intel Xeon).", "r²SCAN levels of a strained layer, without and with spin–orbit coupling, in VASP, 2 runs (32 atoms): 379 to 1,528 s each on 16 vCPUs (Intel Xeon).", "r²SCAN relaxation of the superlattice in VASP, 2 runs (96 atoms): 2,141 to 2,161 s each on 60 vCPUs (Intel Xeon)."]}